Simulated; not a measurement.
{"formula": "EuTiO3", "space_group": "Pm-3m", "property": "optical response and colour of a metal", "method": {"name": "r²SCAN", "program": "dft", "known_error": "In our tests on 21 metals, its reflectance near 633 nm missed the measured one by 4 percentage points in the median, but by 19 to 28 in copper, TiN and AuAl₂, and in an earlier test by 38 in VN."}, "notes": ["The spectrum is that of independent particles, without local fields or spin–orbit coupling. The free electrons' damping isn't calculated, but taken as 0.1 eV. The transitions between bands are smeared by 0.1 eV, and their lifetimes, which would smooth peaks and dips, are left out.", "A reflectance is a flat surface's at normal incidence, and the colour is that of its mirror reflection in daylight. They and ε are means over polarisations. The film is free-standing and has that mean ε, and the sunlight is AM1.5G. The sphere is far smaller than the wavelength, and a value for a range is a mean over photon energy.", "These are the figures of the magnetic order that is given, and can change much with that order. The plasma energy and colour can be far off if the moments are false. r²SCAN misplaces the f levels of Eu, so the transitions from or to them are unreliable.", "The remaining notes are on the crystal's structure and ground state.", "A real form can lie above another if it is made at high pressure or temperature. DFT can also misrank two forms, as r²SCAN puts rutile above anatase, and hcp Co above bcc.", "r²SCAN can make the volume of a compound of divalent Eu 5% too small.", "r²SCAN can choose the wrong magnetic order in a metal."], "caution": "Some of these results are doubtful; see the notes after them.", "structure": {"cell": {"a": 3.899}, "sites": [["Eu", "1a", 0, 0, 0], ["Ti", "1b", 0.5, 0.5, 0.5], ["O", "3c", 0, 0.5, 0.5]], "relaxed_in": "r²SCAN", "starting_structure": "a measured one from the Crystallography Open Database"}, "values": {"unscreened_plasma_energy_of_free_electrons_eV": null, "lowest_plasmon_eV": null, "interband_onset_eV": null, "reflectance_percent": {"450 nm": 15, "550 nm": 10, "633 nm": 11, "650 nm": 11}, "permittivity_at_633_nm": {"ε1": 3.4, "ε2": 1.5}, "interband_ε2": {"0.5 eV": 22, "0.75 eV": 14, "1 eV": 6.4, "1.25 eV": 3.0, "1.5 eV": 2.1, "2 eV": 1.5, "3 eV": 0.31, "5 eV": 7.4}, "colour_CIELAB": {"L*": 40, "a*": 3, "b*": -11, "C*": 11}, "sunlight_absorbed_by_an_opaque_piece_percent": 80, "daylight_through_a_10_nm_film_percent": 90, "absorption_of_a_small_sphere_in_water_um2_per_um3": {"400 to 700 nm": 2.8, "700 to 1350 nm": 12}, "mean_interband_ε2_from_800_to_2500_nm": 8.7}, "ground_state": {"method": "r²SCAN", "program": "dft", "energy_above_hull_meV_per_atom": 15, "magnetic_order": "antiferromagnetic", "kind_of_order_is_decided_in_this_method": false}, "notes_on_the_results": {"notes": ["A gap has been measured in this crystal, though the bands that are used here have none. So it may really be no metal, and the results hold only for the calculated state.", "In this method it is a semimetal, whose few free carriers depend on how the Fermi level is smeared. Their plasma energy comes out about 0.6 eV, which is too rough to count as a value, and the plasmon gets none either.", "Up to 8 eV, the mean ε₂ of the transitions between bands has a local peak of 8.5 at 5.2 eV. It is already over 1 at 0.3 eV, the lowest energy that is looked at, so no onset is given. But it falls under 1 higher up. Counting only energies below 5 eV, it stays there longest from 2.14 eV, and that stretch ends at 3.52 eV.", "Between 0.5 and 5 eV, a small sphere of it in water absorbs with its most prominent peak at 1.15 eV, where its cross-section for each volume is 20 μm² per μm³ and ε is −0.57 + 4.1i. By 5 eV that cross-section has risen further, to 25. The sphere's plasmon needs ε₁ near −3.5 and a small ε₂.", "The remaining notes are on the crystal's structure and ground state.", "The crystal lies 15 meV per atom above another structure of this formula, one built by analogy with a form of CaTiO₃, in space group Pnma.", "The magnetic order is undecided, since the lowest states are too close to rank with confidence.", "r²SCAN puts europium's filled 4f states too high, which often closes a gap. In that functional the crystal's electrons nearly fill whole bands, so the real one may well be a semiconductor."]}, "run_times": {"this_property": ["r²SCAN single point with independent-particle optics (10 atoms, 9×9×9 k-mesh, 73 empty bands, spin-polarised): 12 min on 4 vCPUs (AMD EPYC)."]}}